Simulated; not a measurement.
{"formula": "Ca3PtGe3", "space_group": "C2/m", "property": "optical response and colour of a metal", "method": {"name": "r²SCAN", "program": "dft", "known_error": "In our tests on 21 metals, its reflectance near 633 nm missed the measured one by 4 percentage points in the median, but by 19 to 28 in copper, TiN and AuAl₂, and in an earlier test by 38 in VN."}, "notes": ["The spectrum is that of independent particles, without local fields or spin–orbit coupling. The free electrons' damping isn't calculated, but taken as 0.1 eV. The transitions between bands are smeared by 0.1 eV, and their lifetimes, which would smooth peaks and dips, are left out.", "A reflectance is a flat surface's at normal incidence, and the colour is that of its mirror reflection in daylight. They and ε are means over polarisations. The film is free-standing and has that mean ε, and the sunlight is AM1.5G. The sphere is far smaller than the wavelength, and a value for a range is a mean over photon energy. The dip is the lowest clear local minimum from 390 to 750 nm, and its place is only rough.", "The lowest plasmon is taken as the first energy at which ε₁ rises through zero with an ε₂ under 2, or under 5 if that zero is sharp. The strongest peak of energy loss can lie far higher. Over 8 eV ε₁ often grazes zero, so the plasmon can be many eV wide, and another zero could have counted. Its energy hasn't been tested against measurement."], "structure": {"cell": {"a": 10.68, "b": 4.419, "c": 14.225, "beta": 110.38}, "sites": [["Ca", "4i", 0.0345, 0, 0.3815], ["Ca", "4i", 0.1009, 0, 0.922], ["Ca", "4i", 0.2442, 0, 0.2318], ["Pt", "4i", 0.2486, 0, 0.608], ["Ge", "4i", 0.361, 0, 0.4615], ["Ge", "4i", 0.3916, 0, 0.9238], ["Ge", "4i", 0.4606, 0, 0.7677]], "relaxed_in": "r²SCAN", "starting_structure": "a guess, made by putting other elements into another crystal's structure, and relaxing or resizing it with learned potentials"}, "values": {"unscreened_plasma_energy_of_free_electrons_eV": 3.03, "least_unscreened_plasma_energy_over_polarisations_eV": 1.97, "polarisation_of_plasmon_and_onset": "in the direction in which the crystal conducts best", "lowest_plasmon_eV": 13.75, "interband_onset_eV": null, "reflectance_percent": {"450 nm": 44, "550 nm": 40, "633 nm": 38, "650 nm": 37}, "permittivity_at_633_nm": {"ε1": 9.4, "ε2": 12}, "dip_in_reflectance": {"wavelength_nm": 690, "reflectance_percent": 36}, "interband_ε2": {"0.5 eV": 20, "0.75 eV": 15, "1 eV": 15, "1.25 eV": 12, "1.5 eV": 11, "2 eV": 12, "3 eV": 13, "5 eV": 7.0}, "colour_CIELAB": {"L*": 70, "a*": 0, "b*": -3, "C*": 3}, "sunlight_absorbed_by_an_opaque_piece_percent": 55, "daylight_through_a_10_nm_film_percent": 32, "width_of_hyperbolic_range_eV": 0.0, "absorption_of_a_small_sphere_in_water_um2_per_um3": {"400 to 700 nm": 13, "700 to 1350 nm": 8.7}, "mean_interband_ε2_from_800_to_2500_nm": 14}, "ground_state": {"method": "r²SCAN", "program": "dft", "energy_above_hull_meV_per_atom": 0, "magnetic_order": "none"}, "notes_on_the_results": {"notes": ["The free electrons' plasma energy is 3.03 eV (4.2 along b, 2.5 at 53° from a and 2.0 at 33° from c). The plasmon is given for light polarised in the direction in which the crystal conducts best. That polarisation's ε₁ first rises through zero at 1.56 eV, but with an ε₂ of 6.6 that is too damped to count as a plasmon. The lowest zero that is sharp, or has little loss, is the plasmon at 13.75 eV.", "Up to 8 eV, the mean ε₂ of the transitions between bands has a local peak of 14 at 2.7 eV. For light polarised in the direction in which the crystal conducts best, the ε₂ of the transitions between bands is already over 1 at 0.3 eV, the lowest energy that is looked at, so no onset is given. A clear window, in which it stays under 1 just above the plasmon, is looked for only where the plasmon lies under 5 eV.", "At 633 nm, by axis, ε is 4.3 + 6.3i along b, 7.6 + 11i at 33° from a and 16 + 18i at 12° from c. Depending on the polarisation, the reflectance runs from 28 to 47%, a contrast of 19 points.", "Between 0.5 and 5 eV, a small sphere of it in water absorbs with its most prominent peak at 1.60 eV, where its cross-section for each volume is 11 μm² per μm³ and ε is 0.51 + 6.4i for the polarisation that absorbs most. By 5 eV that cross-section has risen further, to 65. The sphere's plasmon needs ε₁ near −3.5 and a small ε₂.", "From 2.70 eV to 4.81 eV, ε₁ is negative for one polarisation and positive for another, and that is the widest of several such stretches. But to count as hyperbolic it has to be larger in size than ε₂ in both, and no such range is 0.05 eV wide. Within that stretch it comes nearest at 3.49 eV, where ε is −3.5 + 10i at 9° from c and 3.3 + 10i along b."]}, "run_times": {"this_property": ["r²SCAN single point with independent-particle optics (14 atoms, 225 k-points, 221 bands, k·p interpolation between the k-points): 92 s on 16 vCPUs (AMD EPYC)."]}}